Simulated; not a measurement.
{"formula": "CuAlTeS", "space_group": "Cc", "property": "surface energy and band edges", "of": {"face": "(0 1 0)", "termination": "Cu, with TeS at 0.24 Å beneath it as cut"}, "method": {"name": "r²SCAN on a slab, with HSE06 for the band edges that are marked so", "program": "dft", "known_error": "In our tests on ten faces, ionisation energies were on average 0.4 eV off in HSE06 and 0.8 in r²SCAN, and up to 1.1 and 1.7 too low (MgO), and seven faces' affinities 0.3 and 0.4 eV off on average, and up to 0.9 and 1.2; the surface energy is untested."}, "notes": ["The band edges are the crystal's own, and leave out the face's states in the gap.", "The cut breaks 4.5 Al–Te (2.60 Å) and 4.5 Cu–S (2.31 Å) bonds per nm², for the two new faces together.", "The slab is bare and stoichiometric. A learned potential (PET-OMat) chose its cut and starting positions, from which r²SCAN relaxed it, with its middle held. A reconstruction may have been missed.", "The values leave out spin–orbit coupling.", "The remaining notes are on the crystal's structure and ground state.", "r²SCAN puts Cu's and Ag's filled d levels too high, so such a compound's gap is typically 0.6 to 1.1 eV too narrow, and can close."], "values": {"surface_energy_J_per_m2": 0.42, "ionisation_energy_eV": 5.34, "electron_affinity_eV": 3.52, "ionisation_energy_hse06_eV": 5.91, "electron_affinity_hse06_eV": 3.42, "gap_at_face_eV": 1.23, "empty_surface_states_below_conduction_bottom_eV": 0.59, "tensile_surface_stress_averaged_over_directions_N_per_m": 0.3, "outer_atoms_move_out_from_slab_middle_A": {"Cu": -0.71}}, "structure": {"cell": {"a": 8.003, "b": 8.001, "c": 6.83, "beta": 124.73}, "sites": [["Cu", "4a", 0, 0.1511, 0], ["Al", "4a", 0.0449, 0.3941, 0.4986], ["Te", "4a", 0.148, 0.121, 0.7497], ["S", "4a", 0.15, 0.3788, 0.249]], "relaxed_in": "r²SCAN", "starting_structure": "a calculated one from the Open Quantum Materials Database", "slab": {"atoms": 40, "thickness_A": 20.0, "surface_cell": {"a": 6.83, "b": 6.96, "gamma": 109.0}}}, "ground_state": {"method": "r²SCAN", "program": "dft", "energy_above_hull_meV_per_atom": 45, "magnetic_order": "none"}, "notes_on_the_results": {"notes": ["Another cut of this face gives 0.47 J/m²."]}, "run_times": {"this_property": ["The learned potential PET-OMat, first guess at the structure, which DFT may not use (8 atoms): 8 s on 4 vCPUs (AMD EPYC).", "The learned potential PET-OMat, screening and relaxations of candidate slabs, 3 runs (at most 128 atoms): from 64 s (1 face) to 4.0 min (13 faces) on 16 vCPUs (AMD EPYC), summing to 6.3 min.", "r²SCAN relaxation in a fixed cell, 2 runs (24 atoms, 9 k-points, cell with vacuum, 5 steps): 22 to 30 s each on 16 vCPUs (AMD EPYC).", "r²SCAN relaxation in a fixed cell (24 atoms, 9 k-points, cell with vacuum, 6 steps): 47 s on 4 vCPUs (AMD EPYC 9R45).", "r²SCAN relaxation in a fixed cell (24 atoms, 9 k-points, cell with vacuum, 5 steps): 4 s on one H100 GPU.", "r²SCAN single point, 5 runs: from 11 s (8 atoms, 60 k-points) to 2.4 min (24 atoms, 9 k-points, cell with vacuum) on 4 vCPUs, summing to 4.4 min.", "r²SCAN single point (24 atoms, 12 k-points, cell with vacuum): 19 s on 16 vCPUs (AMD EPYC).", "r²SCAN single point (24 atoms, 12 k-points, cell with vacuum): 3 s on one H100 GPU.", "r²SCAN relaxation in a fixed cell, 6 runs (9 k-points, cell with vacuum): from 21 s (24 atoms, 5 steps) to 31 s (32 atoms, 5 steps) on 16 vCPUs (AMD EPYC), summing to 2.6 min.", "r²SCAN single point, 9 runs (cell with vacuum): from 13 s (24 atoms, 12 k-points) to 22 s (32 atoms, 12 k-points) on 16 vCPUs (AMD EPYC), summing to 2.8 min.", "r²SCAN single point, 5 runs (24 atoms, cell with vacuum): from 8 s (4 k-points) to 24 s (6 k-points) on 4 vCPUs (AMD EPYC), summing to 95 s.", "r²SCAN single point with band energies, 5 runs (cell with vacuum): from 39 s (40 atoms, 9 k-points, bands at 20 k-points) to 64 s (32 atoms, 12 k-points, bands at 29 k-points) on 16 vCPUs (AMD EPYC), summing to 4.3 min.", "r²SCAN single point with band energies, 2 runs (8 atoms, bands at 1 k-point): 5 s (45 k-points) and 6 s (60 k-points) on 4 vCPUs (AMD EPYC).", "HSE06 single point with band energies (8 atoms, 60 k-points, bands at 2 k-points): 17 s on 16 vCPUs (AMD EPYC).", "HSE06 single point, 5 runs (24 atoms, cell with vacuum): from 26 s (4 k-points) to 40 s (6 k-points) on 16 vCPUs (AMD EPYC), summing to 2.8 min.", "Together these used 5.9 vCPU-hours and 7 s of an H100.", "These runs were for 5 cuts of its faces together."]}}